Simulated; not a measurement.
{"title": "Pt dissolved in hexagonal MoC", "series": ["Guests in hexagonal MoC, between the sites", "Guests in hexagonal MoC, on the C site", "Guests in hexagonal MoC, on the Mo site", "Pt in conducting carbides, between the sites", "Pt in conducting carbides, on a metal's site", "Pt in conducting carbides, on a non-metal's site"], "method": "Plane-wave PAW DFT in our DFT code, in a neutral periodic cell of the ideal crystal, of fixed size, at 0 K, with no zero-point energy or spin–orbit coupling. The learned potential PET-OMat-S 1.0 proposed starting structures, and gives none of the values. r²SCAN relaxed them with quicker settings: a 2×2×2 k-mesh, a smearing of 0.2 eV, coarser grids, larger cores for a host's late metals, and plane waves that fade out around 390 eV. r²SCAN's energies are single points at those structures, on a 6×6×6 mesh (interpolated from a coarser one) with that cutoff at 570 eV and a search for lower electronic and magnetic states, and are extrapolated from a smearing of 0.1 eV to none. PBEsol, RPBE and optB86b-vdW gave single points on the coarse mesh, with spin only where r²SCAN has moments and with those structures stretched to each one's own lattice, and take r²SCAN's correction for the mesh.", "definitions": "A solution energy is that of putting one guest atom in the crystal, and is positive where that costs energy. The guest comes from face-centred cubic Pt. A removed host atom goes to a reservoir at either of two limits. Each is where the host meets that pure element (body-centred cubic Mo; diamond) or, if that comes first, where the other element's vacancies cost nothing. Each method has its own limits, which are named as in r²SCAN. These are outer bounds, which ignore antisites, the host's other compounds and any that the guest would form. A relaxation volume is by how much the defect would swell the crystal at a fixed shape (which the bulk modulus also assumes), from the cell's pressure. The strain energy is roughly what that swelling would take off the solution energy, and hasn't been taken off. A route's highest saddle includes the making of any vacancy, and so is its activation energy in equilibrium, along its easiest direction. Routes and sites that aren't listed aren't compared, and may be lower.", "known_errors": "These solution energies haven't been checked against measurements. Interstitials' barriers in compounds haven't been checked against measurements. In compounds, activation energies were on average 51% off the measured ones, and 9 of 10 were too high. That misses our mark for the values. In tests, a final mesh 1.6 times as dense moved 9 solution energies by 0.03 eV on average (0.9% of their size, and 0.06 eV at most). Cells of twice the size moved 15 solution energies by 0.05 eV on average (1.4% of their size, and 0.19 eV at most). VASP in our DFT code's place moved 9 solution energies by 0.01 eV on average (0.3% of their size, and 0.03 eV at most).", "doubts": ["Some of these results are doubtful; see the notes after them."], "host": {"name": "hexagonal MoC", "structure": "WC type", "space_group": "P-6m2 (187)", "r²SCAN lattice constants, Å": [2.912, 2.912, 2.817], "r²SCAN bulk modulus, GPa": 365, "supercell": "128 sites, at least 11.27 Å from their images", "formation energy, eV per atom": {"r²SCAN": -0.21, "PBEsol": -0.22, "RPBE": -0.18, "optB86b-vdW": -0.22}, "r²SCAN mean Bader charges, e": {"Mo": 1.34, "C": -1.34}, "r²SCAN chemical potentials, in eV from the pure elements'": {"Mo-rich": {"Mo": 0.0, "C": -0.43}, "C-rich": {"Mo": -0.43, "C": 0.0}}}, "sites": {"on the Mo site": {"solution energy, eV": {"against pure Mo": {"r²SCAN": 2.87, "PBEsol": 2.73, "RPBE": 2.75, "optB86b-vdW": 2.8}, "Mo-rich": {"r²SCAN": 2.87, "PBEsol": 2.73, "RPBE": 2.75, "optB86b-vdW": 2.8}, "C-rich": {"r²SCAN": 2.44, "PBEsol": 2.28, "RPBE": 2.38, "optB86b-vdW": 2.35}}, "agreement": "r²SCAN, PBEsol, RPBE and optB86b-vdW put its value against pure Mo from 2.73 to 2.87 eV, a spread of 5% of r²SCAN's value.", "in r²SCAN": {"guest's nearest atoms' distances, Å": {"C": [2.26, 2.26, 2.26, 2.26, 2.26, 2.26], "Mo": [2.81, 2.82, 2.91, 2.92, 2.92, 2.92, 2.92, 2.92]}, "guest's Bader charge, e": 0.09, "guest's Bader volume, Å³": 14.7, "guest's moment, μB": 0.0, "relaxation volume, Å³": 0.8, "those distances in the perfect crystal, Å": {"C": [2.19, 2.19, 2.19, 2.19, 2.19, 2.19], "Mo": [2.82, 2.82]}, "guest's distance from the site, Å": 0.0, "largest move of a host atom, Å": 0.08, "strain energy of the fixed cell, eV": 0.0, "atoms around the guest (x y z from it, Å)": "C 0.00 1.75 -1.43; C 0.00 1.75 1.43; C -1.52 -0.88 -1.43; C 1.52 -0.88 -1.43; C -1.52 -0.88 1.43; C 1.52 -0.88 1.43; Mo 0.00 0.00 -2.81; Mo 0.00 0.00 2.82; Mo -2.91 -0.01 0.00; Mo 2.92 -0.01 0.00; Mo -1.45 2.53 0.00; Mo 1.45 2.53 0.00; Mo -1.47 -2.52 0.00; Mo 1.47 -2.52 0.00"}}, "on the C site": {"solution energy, eV": {"against pure C": {"r²SCAN": 6.96, "PBEsol": 7.09, "RPBE": 6.74, "optB86b-vdW": 6.93}, "Mo-rich": {"r²SCAN": 6.53, "PBEsol": 6.64, "RPBE": 6.37, "optB86b-vdW": 6.48}, "C-rich": {"r²SCAN": 6.96, "PBEsol": 7.09, "RPBE": 6.74, "optB86b-vdW": 6.93}}, "agreement": "r²SCAN, PBEsol, RPBE and optB86b-vdW put its value against pure C from 6.74 to 7.09 eV, a spread of 5% of r²SCAN's value.", "in r²SCAN": {"guest's nearest atoms' distances, Å": {"Mo": [2.34, 2.34, 2.34, 2.52, 2.52, 2.52], "C": [2.44, 2.98, 2.98, 2.98, 2.98, 2.99, 2.99]}, "guest's Bader charge, e": -0.75, "guest's Bader volume, Å³": 15.7, "guest's moment, μB": 0.0, "relaxation volume, Å³": 16.2, "those distances in the perfect crystal, Å": {"Mo": [2.19, 2.19, 2.19, 2.19, 2.19, 2.19], "C": [2.82, 2.82]}, "guest's distance from the site, Å": 0.32, "largest move of a host atom, Å": 0.35, "strain energy of the fixed cell, eV": 0.23, "atoms around the guest (x y z from it, Å)": "Mo 1.73 1.01 -1.20; Mo 0.00 -2.01 -1.20; Mo -1.74 1.01 -1.20; C 0.00 0.01 -2.44; Mo 0.00 -1.76 1.79; Mo 1.53 0.89 1.79; Mo -1.53 0.89 1.79; C 1.46 -2.57 0.34; C -1.47 -2.57 0.34; C 2.96 0.03 0.34; C -2.96 0.03 0.34; C 1.50 2.56 0.34; C -1.50 2.56 0.34; C 0.00 0.01 3.13"}}, "added, as an interstitial": {"solution energy, eV": {"r²SCAN": 9.85, "PBEsol": 9.74, "RPBE": 9.51, "optB86b-vdW": 9.7}, "agreement": "r²SCAN, PBEsol, RPBE and optB86b-vdW put it from 9.51 to 9.85 eV, a spread of 3% of r²SCAN's value.", "in r²SCAN": {"form": "The guest is on a site of C, 0.18 Å from its centre. An atom of C (2.0 Å from the guest) lies off the sites, 1.55 Å from an atom of C.", "guest's nearest atoms' distances, Å": {"C": [2.01], "Mo": [2.36, 2.36, 2.43, 2.43, 2.47, 2.47]}, "guest's Bader charge, e": -0.63, "guest's Bader volume, Å³": 14.4, "guest's moment, μB": 0.0, "relaxation volume, Å³": 21.2, "atoms around the guest (x y z from it, Å)": "C 1.77 -0.95 0.00; Mo -1.48 1.00 -1.54; Mo -1.48 1.00 1.54; Mo 0.19 -1.85 -1.56; Mo 0.19 -1.85 1.56; Mo 1.71 0.93 1.53; Mo 1.71 0.93 -1.53; C -2.79 0.06 0.00; C -1.26 -2.55 0.00; C 0.16 0.03 -2.85; C 0.16 0.03 2.85; C -1.35 2.60 0.00; C 1.71 -2.49 0.00; C 1.64 2.54 0.00; C 3.06 -0.06 0.00; Mo -2.73 -1.66 -1.41; Mo -2.73 -1.66 1.41", "strain energy of the fixed cell, eV": 0.39}}}, "compared": {"Mo-rich": {"lowest of these sites": {"r²SCAN": "Mo site", "PBEsol": "Mo site", "RPBE": "Mo site", "optB86b-vdW": "Mo site"}, "each route's highest saddle over the guest on its lowest site, eV": {"as an interstitial": {"r²SCAN": 8.68, "PBEsol": 8.77, "RPBE": 8.39, "optB86b-vdW": 8.61}, "by Mo vacancies": {"r²SCAN": 8.52, "PBEsol": 9.08, "RPBE": 8.11, "optB86b-vdW": 8.78}, "by C vacancies": {"r²SCAN": 7.57, "PBEsol": 7.71, "RPBE": 7.13, "optB86b-vdW": 7.47}}, "lowest of these routes": {"r²SCAN": "by C vacancies", "PBEsol": "by C vacancies", "RPBE": "by C vacancies", "optB86b-vdW": "by C vacancies"}}, "C-rich": {"lowest of these sites": {"r²SCAN": "Mo site", "PBEsol": "Mo site", "RPBE": "Mo site", "optB86b-vdW": "Mo site"}, "each route's highest saddle over the guest on its lowest site, eV": {"as an interstitial": {"r²SCAN": 9.11, "PBEsol": 9.22, "RPBE": 8.76, "optB86b-vdW": 9.06}, "by Mo vacancies": {"r²SCAN": 8.1, "PBEsol": 8.63, "RPBE": 7.74, "optB86b-vdW": 8.33}, "by C vacancies": {"r²SCAN": 8.85, "PBEsol": 9.05, "RPBE": 8.23, "optB86b-vdW": 8.82}}, "lowest of these routes": {"r²SCAN": "by Mo vacancies", "PBEsol": "by Mo vacancies", "RPBE": "by Mo vacancies", "optB86b-vdW": "by Mo vacancies"}}}, "notes_on_the_results": {"doubts": ["The route by C vacancies has doubts, which its own record lists."]}, "run_times": ["r²SCAN relaxation of the perfect supercell, in our DFT code (128 atoms): 54 s on 16 vCPUs (AMD EPYC).", "r²SCAN single points at the full cutoff, on the fine mesh with a search for lower electronic states, and on the coarse mesh, in our DFT code, 8 runs (128 to 129 atoms): 33 to 47 s each on one H100.", "single points in PBEsol, RPBE, optB86b-vdW, in our DFT code, 4 runs (128 to 129 atoms): 11 to 31 s each on one H100.", "relaxations of a reference crystal or molecule in each functional, in our DFT code, 8 runs (1 to 8 atoms): 9 to 29 s each on 8 vCPUs (AMD EPYC, AMD EPYC 9755, Intel Xeon, Intel Xeon 6975P-C).", "a search for single sites' forms with the learned potential PET-OMat-S 1.0, which only proposes structures, 2 runs (128 atoms): 51 to 80 s each on 4 vCPUs (AMD EPYC, Intel Xeon).", "r²SCAN relaxations of one site, in our DFT code, 2 runs (128 atoms): 92 to 148 s each on 8 vCPUs (AMD EPYC 9755).", "a search for forms and paths with the learned potential PET-OMat-S 1.0, which only proposes structures (129 atoms): 3,863 s on 8 vCPUs (AMD EPYC).", "a stretch of the search for the lowest path, which is many r²SCAN relaxations and elastic bands, in our DFT code (129 atoms): 401 s on one H100."]}